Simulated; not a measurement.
{"formula": "Rb3Cr(OH)6", "space_group": "R-3c", "property": "dielectric response", "method": {"name": "r²SCAN+U (U = 1 eV on Cr) finite displacements for the vibrations and the Born charges, by forces and Berry phases, and HSE06 perturbation theory for the electronic permittivity, at 0 K, in its magnetic order", "program": "dft", "known_error": "In our tests of this method on magnetic insulators in which HSE06 gave a value, most of them with a U, the electronic permittivity was typically 5% from the measured one (12 crystals, whose mean errors reached 10%), and the static one typically 7% (15, many measured at room temperature, whose mean errors reached 21%), but no tested crystal was molecular or hydrogen-bonded."}, "notes": ["Perturbation theory here doesn't take r²SCAN with spin, so the electronic permittivity is HSE06's, on the same structure.", "Harmonic stretches of bonds to H lie several per cent above the real ones.", "The indices and the reflectance, at normal incidence, hold well below the gap and above the vibrations, and the polarisability is by Clausius and Mossotti's relation. A single permittivity is a mean over directions, and the single index and the reflectance follow from the mean electronic permittivity. The principal indices are listed lowest first, and the birefringence is their spread.", "Tensors have x along a and y in the plane of a and b, and a Born tensor is that of the atom at its site's listed position, with a row for each direction of the field.", "The listed frequencies are harmonic, at Γ and transverse, with each degenerate set given once, and a negative one is imaginary. Stability away from Γ wasn't calculated.", "The remaining notes are on the crystal's structure and ground state.", "In our tests on oxides, the gap in r²SCAN with a U missed measured ones by 0.5 eV on average, and was about as often too wide as too narrow.", "r²SCAN+U can choose the wrong magnetic order, or give one to a crystal that really has none."], "caution": "Some of these results are doubtful; see the notes after them.", "structure": {"cell": {"a": 11.123, "c": 11.375}, "sites": [["Rb", "18e", 0.3731, 0, 0.25], ["Cr", "6b", 0, 0, 0], ["O", "36f", 0.0087, 0.1506, 0.3948], ["H", "36f", 0.0552, 0.1447, 0.3255]], "relaxed_in": "r²SCAN+U (U = 1 eV on Cr)", "starting_structure": "a calculated one from the Materials Project"}, "values": {"static_permittivity": null, "electronic_permittivity": 2.51, "ionic_permittivity": null, "refractive_index": 1.58, "principal_refractive_indices": [1.572, 1.572, 1.606], "birefringence": 0.034, "reflectance_below_the_gap": 0.051, "electronic_polarisability_Å3_per_formula_unit": 16.2, "static_permittivity_tensor": null, "electronic_permittivity_tensor": [[2.47, 0, 0], [0, 2.47, 0], [0, 0, 2.58]], "born_charges_e": [{"site": "Rb", "mean": 1.24, "tensor": [[1.24, 0, 0], [0, 1.37, 0.2], [0, 0.19, 1.11]]}, {"site": "Cr", "mean": 2.61, "tensor": [[2.38, 0.03, 0], [-0.03, 2.38, 0], [0, 0, 3.07]]}, {"site": "O", "mean": -1.31, "tensor": [[-1.07, 0.19, -0.3], [0.19, -1.52, 0.3], [-0.37, 0.39, -1.32]]}, {"site": "H", "mean": 0.25, "tensor": [[0.2, 0.01, 0.17], [0, 0.31, 0.01], [0.22, -0.03, 0.26]]}], "infrared_active_frequencies_cm-1": [-28, 55, 87, 110, 115, 121, 146, 210, 219, 244, 286, 299, 393, 397, 436, 439, 454, 575, 659, 795, 798, 3782, 3784, 3785], "permittivity_that_each_adds": null, "other_optical_frequencies_cm-1": [25, 55, 69, 72, 82, 86, 94, 118, 124, 139, 145, 154, 196, 210, 250, 294, 300, 319, 380, 388, 398, 439, 450, 475, 485, 602, 656, 662, 692, 761, 774, 829, 857, 3783, 3784, 3784, 3785, 3786], "highest_polar_longitudinal_frequency_cm-1": 3786}, "ground_state": {"method": "r²SCAN+U", "program": "dft", "energy_above_hull_meV_per_atom": 0, "magnetic_order": "antiferromagnetic"}, "notes_on_the_results": {"notes": ["The static permittivity is too unsure to count as a result. A polar vibration, at 28i cm⁻¹, is too near zero to tell whether the crystal would distort, since for such a vibration a real frequency under 49 cm⁻¹ can't be told from an imaginary one. From the electrons and the real vibrations alone, the static permittivity would be 11.8 in the plane of a and b and 9.69 along c, with a mean of 11.1. That leaves out a polar vibration that came out imaginary or at zero, so a real crystal's value may be far higher for a field along that vibration's dipole.", "The lowest optical vibration's kinetic energy is 67% Rb, 20% O and 12% H, and the highest one's 94% H.", "The structure's symmetry forbids piezoelectricity.", "For comparison, the crystal was relaxed again and calculated wholly in PBEsol, with a U of 2.8 eV on Cr. Its volume there is 2.1% smaller. Its gap on the k-mesh is then 2.73 eV. That gives a mean electronic permittivity of 2.84 and no firm static one, with the lowest vibration at 116i cm⁻¹. That relaxation, and any run in PBEsol with phonons or Berry phases, count in this record's times, but not in its values.", "The remaining notes are on the crystal's structure and ground state.", "Learned potentials relaxed some other structures of this formula and put them higher, and DFT didn't calculate them, so one may still be lower."]}, "run_times": {"this_property": ["r²SCAN+U finite-difference Γ-point phonons with their ground state (32 atoms, 3×3×3 k-mesh, spin-polarised): 4.8 min on 16 vCPUs (AMD EPYC).", "r²SCAN+U single point with Berry-phase polarisation, 18 runs (32 atoms, 3×3×3 k-mesh, spin-polarised): 5 to 24 s each on 16 vCPUs (AMD EPYC), summing to 4.7 min.", "HSE06 single point (32 atoms, 2×2×2 k-mesh, spin-polarised): 16 s on 16 vCPUs (AMD EPYC).", "HSE06 DFPT permittivity and Born charges with their ground state (32 atoms, 2×2×2 k-mesh, further k-points of its own for the field's response, spin-polarised): 1.7 min on 32 vCPUs (AMD EPYC).", "PBEsol+U single point (32 atoms, 3×3×3 k-mesh, spin-polarised): 10 s on 4 vCPUs (AMD EPYC).", "PBEsol+U single point (32 atoms, 5×5×5 k-mesh, spin-polarised): 13 s on 16 vCPUs (AMD EPYC).", "PBEsol+U relaxation (32 atoms, 3×3×3 k-mesh, spin-polarised, 8 steps): 11 s on 16 vCPUs (AMD EPYC).", "PBEsol+U single point with band energies, 2 runs (32 atoms, 5×5×5 k-mesh, spin-polarised): 17 s (bands at 29 k-points) and 23 s (bands at 53 k-points) on 16 vCPUs (AMD EPYC).", "PBEsol+U DFPT Γ-point phonons, permittivity and Born charges with their ground state (32 atoms, 54 k-points, further k-points of its own for the field's response, spin-polarised): 2.0 min on 16 vCPUs (AMD EPYC).", "Together these used 4.3 vCPU-hours."]}}